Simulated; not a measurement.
{"formula": "WMo3Se4S4", "space_group": "P3m1", "property": "piezoelectric response", "method": {"name": "r²SCAN+rVV10, from the Berry phases and stresses of strained cells, the Born charges and the vibrations at Γ, at 0 K, with the response to a field in r²SCAN", "program": "dft", "known_error": "In our tests of r²SCAN on three crystals like wurtzite, d₃₃ was 2 to 20% from the measured one, and a soft crystal's coefficients, or those whose electrons' and atoms' parts largely cancel, can be much further off."}, "notes": ["The coefficients are the independent ones of one domain, in Voigt's notation, with x along a and y in the plane of a and b. e is for a held strain, and d for a free crystal. Both change sign in the inverted crystal.", "The values leave out spin–orbit coupling."], "caution": "Some of these results are doubtful; see the notes after them.", "values": {"largest_longitudinal_e_C_per_m2": 0.04, "largest_longitudinal_d_pC_per_N": 0.3, "largest_shear_d_pC_per_N": 0.5, "size_of_hydrostatic_d_pC_per_N": 0.1, "largest_longitudinal_g_mV_m_per_N": 1.9, "largest_thickness_coupling_k2_percent": 0.0, "largest_shear_thickness_coupling_k2_percent": 0.0, "largest_clamped_film_e31f_C_per_m2": 0.05, "largest_harvesting_figure_GPa": 0.02, "e_C_per_m2": {"e15": 0.0, "e22": 0.04, "e31": 0.0, "e33": 0.0}, "d_pC_per_N": {"d15": 0.0, "d22": 0.3, "d31": 0.0, "d33": -0.1}, "elastic_constants_GPa": {"C11": 214, "C12": 52.2, "C13": 10.9, "C33": 48.2, "C44": 15.5, "C14": 0.0}}, "structure": {"cell": {"a": 3.235, "c": 25.587}, "sites": [["W", "1a", 0, 0, 0], ["Mo", "1a", 0, 0, 0.4911], ["Mo", "1b", "1/3", "2/3", 0.2416], ["Mo", "1b", "1/3", "2/3", 0.7497], ["Se", "1a", 0, 0, 0.6839], ["Se", "1a", 0, 0, 0.8154], ["Se", "1b", "1/3", "2/3", 0.4254], ["Se", "1b", "1/3", "2/3", 0.5569], ["S", "1a", 0, 0, 0.1815], ["S", "1a", 0, 0, 0.3017], ["S", "1b", "1/3", "2/3", 0.0602], ["S", "1b", "1/3", "2/3", 0.9397]], "relaxed_in": "r²SCAN+rVV10", "starting_structure": "a calculated one from the Alexandria database"}, "ground_state": {"method": "r²SCAN+rVV10", "program": "dft", "energy_above_hull_meV_per_atom": 14, "magnetic_order": "none"}, "notes_on_the_results": {"notes": ["The longitudinal e is largest in size along (x, y, z) = (0.00, −1.00, 0.01), at −0.04 C/m². Of that, −0.03 comes from the electrons with the atoms held, and −0.01 from the atoms' shifts.", "A plate's most nearly longitudinal thickness vibration has a coupling k² of under 0.1%, however the plate is cut. A shear thickness vibration's k² is under 0.1% in any cut.", "In a film that its substrate holds in the plane, the transverse coefficient e₃₁,f, which is the charge on its faces for a stretch in the plane, is up to 0.05 C/m² in size, with the film's normal along (x, y, z) = (0.00, −1.00, 0.00). With that normal, e₃₁,f is +0.05 C/m² for a stretch along (x, y, z) = (1.00, 0.00, 0.00), against 0.00 for one across that. Of the +0.05, +0.04 comes from the electrons with the atoms held, and +0.01 from the atoms' shifts. The harvesting figure e₃₁,f²/ε is under 0.1 GPa.", "In size, the largest longitudinal d is 0.3 pC/N, along (x, y, z) = (0.00, −1.00, 0.05). The largest voltage coefficient g of a plate with electrodes on its faces, which is d over the free crystal's permittivity, both along its normal, is 1.9 mV m/N, along (x, y, z) = (0.00, −1.00, 0.09). The largest shear coefficient of any cut is 0.5 pC/N in size, with the field along a, and the shear in a plane that contains the field. The hydrostatic coefficient, which is the polarisation that an equal pressure on all sides gives, is 0.1 pC/N in size. For a field along the polar axis, in whichever sense gives the larger result, the least of the three principal strain coefficients is 0.0 pC/N. That is no further from zero than its error of 0.8 pC/N, so its sign isn't settled.", "No total e here reaches 0.1 C/m², and two programs' values can differ by 0.02 C/m², so e and the figures that follow from it are rough.", "The lowest vibration at Γ, at 17 cm⁻¹, is too near zero to tell whether the crystal would distort.", "The remaining notes are on the crystal's structure and ground state.", "At its size, the gap in r²SCAN+rVV10 is typically 20 to 40% too narrow, by our tests, and can be under half the real one."]}, "run_times": {"this_property": ["r²SCAN+rVV10 finite-difference Γ-point phonons with their ground state (12 atoms, 144 k-points): 97 s on 16 vCPUs (AMD EPYC).", "r²SCAN DFPT permittivity and Born charges with their ground state (12 atoms, 144 k-points, further k-points of its own for the field's response): 30 s on 16 vCPUs (AMD EPYC).", "r²SCAN+rVV10 single point with Berry-phase polarisation, 5 runs (12 atoms, 392 k-points): 10 to 26 s each on 16 vCPUs, summing to 1.7 min.", "Together these used 61 vCPU-minutes."]}}